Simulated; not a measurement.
{"material": "amorphous Si oxynitride with 67% N", "nominal_atomic_percent": {"N": 40.18, "O": 19.79, "Si": 40.03}, "how_its_cells_were_made": "The learned potential PET-MAD-S 1.6 cooled 6 melts of about 100 atoms (starting temperature 3700 to 4400 K) at 82 to 96 K/ps, with its pressure corrected to DFT's, to 45% of their starting temperature, and then to 300 K in a few ps. VASP, in r²SCAN+rVV10 without spin, then relaxed each glass's atoms and volume at 0 K. Springs kept the hot anions from pairing. So fast a quench leaves more disorder than a real glass has, and the composition may really crystallise or unmix.", "cell": "Number 2 of 6. One cell's values scatter about the glass's.", "atoms_in_the_cell": {"N": 40, "O": 20, "Si": 40}, "structure": {"method": "A learned potential's quench, last relaxed in r²SCAN+rVV10 by our DFT code.", "cubic_cell_side_angstrom": 10.445, "positions_angstrom": {"N": [[1.5, 1.91, 1.82], [10.17, 1.27, 7.91], [6.56, 5.49, 2.66], [4.03, 5.12, 3.42], [3.84, 8.6, 10.03], [2.53, 9.68, 1.38], [7.68, 8.13, 2.31], [10.2, 5.84, 8.78], [10.27, 3.29, 5.71], [6.15, 7.86, 8.51], [2.7, 2.97, 4.55], [2.25, 5.55, 9.06], [1.78, 1.2, 6.42], [9.29, 1.34, 4.7], [7.22, 1.76, 9.84], [5.78, 0.84, 4.95], [5.44, 1.2, 7.73], [0.05, 9.45, 5.48], [1.87, 4.16, 7.06], [5.66, 6.56, 0.38], [3.44, 6.86, 1.83], [7.86, 5.13, 7.08], [6.11, 8.98, 6.38], [6.03, 6.37, 6.09], [0.56, 9.23, 8.23], [9.67, 2.61, 0.26], [0.86, 4.82, 0.98], [5.33, 3.6, 5.99], [7.64, 1.93, 6.88], [5.43, 3.01, 3.44], [1.58, 0.4, 3.72], [8.63, 7.85, 6.96], [9.95, 9.8, 2.58], [7.09, 2.89, 1.52], [1.06, 7.05, 6.61], [1.17, 7.59, 0.2], [4.64, 1.06, 10.44], [1.38, 2.9, 9.55], [6.36, 0.52, 2.2], [7.68, 4.64, 9.9]], "O": [[9.31, 6.17, 2.27], [10.28, 3.73, 3.03], [1.25, 5.97, 3.42], [3.0, 7.34, 4.57], [3.73, 7.32, 7.12], [5.5, 4.97, 8.45], [7.8, 10.1, 8.37], [3.82, 3.05, 8.63], [3.88, 1.13, 2.88], [9.21, 8.53, 0.05], [4.96, 4.35, 0.69], [8.31, 6.57, 4.56], [2.75, 0.5, 8.92], [9.33, 3.48, 8.24], [2.6, 9.32, 6.05], [7.99, 3.67, 4.04], [6.13, 9.15, 0.57], [0.49, 10.38, 0.23], [5.58, 8.94, 3.6], [7.93, 9.55, 4.56]], "Si": [[5.97, 5.11, 10.02], [1.15, 5.68, 7.65], [2.45, 1.78, 3.28], [8.05, 3.1, 0.17], [2.75, 8.03, 0.82], [8.73, 4.95, 8.54], [4.21, 1.53, 8.83], [1.56, 10.33, 5.29], [4.31, 3.8, 4.44], [5.31, 7.6, 7.0], [1.07, 0.14, 1.91], [6.81, 3.81, 2.91], [6.34, 9.67, 4.89], [9.06, 8.73, 1.64], [2.57, 7.71, 6.06], [2.85, 6.31, 3.34], [0.96, 5.94, 10.11], [5.39, 1.34, 3.38], [1.54, 2.93, 5.9], [4.9, 5.7, 1.8], [7.31, 8.77, 7.63], [0.82, 3.07, 0.76], [1.23, 0.41, 7.9], [7.8, 6.53, 6.09], [5.45, 8.0, 10.04], [9.33, 1.96, 6.47], [0.18, 5.22, 2.48], [6.22, 1.5, 0.77], [6.35, 9.25, 2.17], [10.24, 2.47, 9.09], [3.49, 10.22, 0.07], [7.09, 1.12, 8.3], [9.46, 3.0, 4.23], [2.45, 3.89, 8.66], [10.31, 8.36, 6.83], [6.11, 4.86, 6.93], [9.41, 10.15, 4.3], [0.29, 8.94, 9.92], [5.99, 1.97, 6.24], [7.85, 6.54, 2.99]]}}, "density": {"method": "The volume that VASP's r²SCAN+rVV10 gave after the learned potential's quench.", "known_error": "It was 4% from the measured density (root mean square) in 45 oxide glasses and dense films.", "g_per_cm3": 2.92}, "thermal_conductivity": {"method": "Calculated by the harmonic theory of Allen and Feldman, in r²SCAN+rVV10 without spin, by our plane-wave PAW DFT code. That relaxed the cell's atoms again at its volume, to 0.003 eV/Å, and found its force constants by perturbation theory, at 500 eV and Γ. They were interpolated to 4×4×4 wavevectors, with the long-ranged forces of the Born charges. A mode's diffusivity sums its couplings to the others by the heat flux, and we gave that sum's delta function a Gaussian's standard deviation of 1.8 meV, which is four spacings of the lower half of the modes. The modes have Bose–Einstein statistics, and the structure is frozen at every temperature. Anharmonicity, the long free paths of sound waves, any electrons' heat and a film's interfaces are left out.", "known_error": "It usually reads low, and it failed its check on films. For about 55 bulk oxide glasses at room temperature, it gave a median 0.8 of the measured value, and 0.65 to 1.1 for eight in ten. About a quarter of those were measured as diffusivities, which we multiplied by our own heat capacities. For 19 oxide and nitride films the median was 0.8 too, but that range was 0.5 to 1.6, and it predicted the changes between one laboratory's films no better than assuming none. In–Zn and In–Ga–Zn oxides read 0.45 to 0.75, and no oxide of Hf or Zr could be checked. Other temperatures are nearly unchecked, and the cold values can be much lower still, as Si₃N₄'s was at 100 K.", "cautions": ["Some of these results are doubtful; see the notes after them."], "at_300_k_w_per_m_k": 1.29, "along_x_y_and_z_at_300_k_w_per_m_k": [1.17, 1.25, 1.44], "by_temperature_w_per_m_k": {"100 K": 0.483, "150 K": 0.77, "200 K": 0.992, "250 K": 1.16, "300 K": 1.29, "400 K": 1.46, "500 K": 1.57, "600 K": 1.64}, "notes_on_the_results": {"cautions": ["In this cell, halving or doubling the Gaussian changes the value at 100 K by 14%."]}}, "dielectric_response": {"method": "Perturbation theory in r²SCAN+rVV10 by our DFT code, on a shifted 2×2×2 mesh, with the ions' part from the harmonic modes at Γ. One soft mode can dominate that part in a cell.", "known_error": "These weren't themselves checked against measurements. In 356 oxide cells both constants were a median 2% above those of a method in VASP, whose static constant erred by about 25% against measured oxides. That one was 1.6 to 1.8 times too high for five of nine films with much La or Zr, and only 0.4 to 0.6 of the four highest measured constants, those of Nb₂O₅, SrTa₂O₆, LaLuO₃ and a bismuth borate.", "electronic_dielectric_constant": 3.52, "static_dielectric_constant": 7.28, "mean_born_charges_e": {"N": -2.28, "O": -1.95, "Si": 3.26}}, "run_times": ["r²SCAN+rVV10 relaxation, perturbation theory with a field and Allen–Feldman sums in our DFT code (100 atoms): 335 s on 16 vCPUs (AMD EPYC)."]}